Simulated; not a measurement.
{"reaction": "[TaO(OH)₄(H₂O)]⁻ + C₇H₆O₃ ⇌ [TaO(C₇H₄O₃)(OH)₂(H₂O)]⁻ + 2 H₂O", "what": "Exchange of hydroxide, oxide or water for C₇H₆O₃, to give Ta(V) with 1 × salicylate, at a net charge of −1", "ligand": {"name": "salicylate", "as_a_neutral_molecule": "C₇H₆O₃", "SMILES_without_its_movable_protons,_and_with_its_donors_numbered": "[O-:1]c1ccccc1C([O-:2])=[O:3]"}, "about": "An equilibrium in water at 25 °C and infinite dilution, of the sort that decides what wet etches, cleans and polishes dissolve and keep in solution. A complex here has one central atom, and is given in its lowest form found, with whatever number of bound waters that has. Ions and ligands are crossed to fill series, so many of these species would really precipitate, polymerise or react further, or form too slowly to be seen, and none of that is considered.", "series": ["Exchange of hydroxide, oxide or water for C₇H₆O₃, to give M(V) with 1 × salicylate, at a net charge of −1", "Exchange of hydroxide, oxide or water for L, with a charge of 0, to give Ta(V) with 1 × L, at a net charge of −1", "Exchange of hydroxide, oxide or water for C₇H₆O₃, to give Ta(V) with n × salicylate, at a net charge of −1", "Exchange of hydroxide, oxide or water for C₇H₆O₃, to give Ta(V) with 1 × salicylate, at a net charge of q"], "method": {"solvent": "There are two models of the water, both inside a continuum. The fuller one gives each solute 12 explicit outer waters, beyond any that are bound to its centre. The other has no outer waters. The continuum has no hydrogen bonds, and hydrates small or highly charged ions too weakly, so without outer waters a reaction that neutralises charge is often too favourable by many powers of ten.", "structures": "The learned potential OrbMol-v2, with a cheap continuum and corrections from DFT, searched the number of bound waters, the donors, the protons' places, the shape and the conformation. The lowest forms were then relaxed in B3LYP-D4 by PySCF, in C-PCM water with SMD's radii, with def2-SVP on H to F, def2-TZVP on heavier atoms (less the main groups' f functions), and diffuse functions on N, chalcogens and halogens. They were ranked by their free energy in ωB97M-V, the main method, less 8 kJ/mol for each bound water, which is our estimate of its gain from outer waters. The lowest was given outer waters, as were any close second and any likely form with one or two more bound waters, which may last only among outer ones. The lowest of those was then taken, by that method and the potential's vibrations, or by DFT's own where those were in doubt. It's used in every method. The model with no outer waters uses the form from which that cluster was begun, which needn't be its own lowest. Except under its clusters, a species is described below as it is with no outer waters.", "outer_waters": "The learned potential searched about 250 arrangements of the outer waters on that form, and B3LYP-D4 relaxed the whole of the likeliest cluster in which the solute keeps its protons and ligands. Its vibrations are from one-sided differences of DFT's forces, less the potential's estimate of their anharmonic error. A solute X has the chemical potential of X(H₂O)₁₂, less that of (H₂O)₁₂ at a twelfth of the liquid's concentration. One minimum so stands for the liquid's many arrangements. Bound waters may come off as it relaxes, which leaves more than 12 outer ones, and those further ones are subtracted at water's own chemical potential. The solute's conformation isn't searched again among the waters, so it may keep an inner hydrogen bond that they would really open. A free ligand, or an ion with only water's ligands, usually has the mean of two or three independent searches. Any CCSD(T) value with outer waters is ωB97M-V's, plus what CCSD(T) changes in the reaction without them, in which each proton is for this counted as H₃O⁺ less H₂O. There is none if a species has another form among the waters.", "free_energies": "All methods share the terms for nuclear motion: a rigid rotor with B3LYP-D4's unscaled harmonic vibrations, from differences of its forces, with Grimme's free-rotor entropy for modes under about 100 cm⁻¹. Small imaginary wavenumbers, which waters' nearly free turns often give, count as real. The terms include the spin's multiplicity and the symmetry number, which for a complex and its clusters is that of its donors on the nearest ideal polyhedron, halved if it's chiral and its ligand isn't. A linear complex has the whole molecule's, if that is larger. Other forms, conformers and orbital degeneracy aren't counted. Solutes are at 1 mol/L, and water is the pure liquid.", "stand_ins": "So it searched again, with a closed-shell element standing in for the centre, for the forms and outer waters of [TaO(OH)₄(H₂O)]⁻, and for the forms and outer waters of [TaO(C₇H₄O₃)(OH)₂(H₂O)]⁻. DFT relaxed both results with the real element, and the second was taken if it was clearly lower or a new form.", "energies": "Final energies are single points by PySCF, in the def2-TZVPD basis with density fitting, in SMD's continuum of water at 25 °C, with SMD18's radii for Br and I and at least 2 Å for each metal. Elements past Kr have def2's scalar-relativistic core potentials, and there is no other relativity, no spin–orbit coupling and no counterpoise correction. The second continuum is C-PCM, with 1.2 times the van der Waals radii (1.32 Å for H, and at least 2.4 Å for metals) and no surface tensions. The values in a vacuum are on the same structures. There most ions with two or more negative charges don't bind their last electrons, which only the basis holds in. CCSD(T) is a composite estimate of its basis limit in a vacuum, with ωB97M-V's solvation energy added: Hartree–Fock in quadruple zeta, MP2's correlation extrapolated from triple and quadruple zeta (both by PySCF), and Psi4's DLPNO-CCSD(T) less its local MP2 in triple zeta, with its normal cut-offs, but for a tight one on pairs and looser ones on triples. The bases are jun-cc-pV(n+d)Z for H, B to F and Al to Cl, cc-pwCVnZ for the d block, and aug-cc-pwCVnZ less its highest diffuse shell for the heavier p block, with core potentials from Cu on. The d block's outer cores and the heavier p block's d shells are correlated, and other cores are frozen. On 14 small reactions of ours, the local approximation was 0.014 eV (0.6% of their mean size) from canonical CCSD(T) on average, and at most 0.04 eV (3%), and bound every complex a little too weakly. The local approximation can err more for a metal's oxo ions than for other species. On seven such reactions it was within 0.04 eV of canonical CCSD(T) for four, and off by 1.0, 2.2 and 2.3 powers of ten for the rest, the last being for HMnO₄'s pKa with no outer waters, which it puts at −2.0 against the canonical −4.3 (about 50% off).", "water": "With outer waters, a water molecule's chemical potential is the step from (H₂O)₁₂ to (H₂O)₁₃, by the means of about 16 searches of each. Without them, it's that of one molecule in the continuum, at 55.34 mol/L.", "properties": "Charges, spins and Wiberg's bond orders are of ωB97M-V's orbitals in SMD, in intrinsic atomic orbitals that are built on the free atoms' Hartree–Fock orbitals. The frontier levels are that calculation's too, where the lowest empty one is often a diffuse state, and the dipole is about the centre of mass.", "tests": "Of 464 species that were searched again with twice the starts, 13 came out over 14 kJ/mol lower with outer waters, which is 2.5 powers of ten in a constant, and 13 as much higher. The largest fall was 25 kJ/mol. Of 925 searches of outer waters on ions that had several, 1 ended over 25 kJ/mol above their middle one, or the lower of two. Such a stray is left out, but wouldn't be noticed in a complex with a ligand, which nearly always has only one. In 189 reactions with no outer waters, ωB97M-V/def2-QZVPPD was 2.9 kJ/mol from the main method on average (4.2% of their free energies' mean size). In 189 reactions with no outer waters, ωB97M-V by Psi4 was 0.9 kJ/mol from the main method on average (1.3% of their free energies' mean size).", "runs": "The runs below include those on rival forms, whose warnings needn't apply to the forms that are used."}, "results": [{"model": "with 12 outer waters", "equation": "[TaO(OH)₄(H₂O)]⁻ + C₇H₆O₃ ⇌ [TaO(C₇H₄O₃)(OH)₂(H₂O)]⁻ + 2 H₂O", "known_error": "We found too few measured constants of this sort to check it. As a rough guide, this is the check of our binding constants. Against 553 binding constants that were measured, or follow from measured constants, ωB97M-V's values with 12 outer waters were 2.5 powers of ten off on average (50% of their mean size), with a mean error of +1.8.", "scatter": "Independent searches of one solute's outer waters scatter by about 6 kJ/mol, which here is a standard deviation of about 1.4 in the value.", "log₁₀ K of exchange": {"ωB97M-V": 9.9, "PBE0-D3(BJ)": 11.0, "r²SCAN-D4": 9.8, "CCSD(T)": 11.6}, "agreement": "The 4 methods agree in sign, and span 1.8, or 18% of ωB97M-V's value. They share the structures and the model of the water, whose errors aren't in that spread."}, {"model": "with no outer waters", "equation": "[TaO(OH)₄(H₂O)]⁻ + C₇H₆O₃ ⇌ [TaO(C₇H₄O₃)(OH)₂(H₂O)]⁻ + 2 H₂O", "known_error": "We found too few measured constants of this sort to check it. As a rough guide, this is the check of our binding constants. Against 553 binding constants that were measured, or follow from measured constants, ωB97M-V's values with no outer waters were 9.3 powers of ten off on average (185% of their mean size), with a mean error of +9.3.", "log₁₀ K of exchange": {"ωB97M-V": 9.8, "PBE0-D3(BJ)": 10.1, "r²SCAN-D4": 9.3, "LC-ωPBE-D3(BJ)": 10.6, "CCSD(T)": 11.5}, "agreement": "The 5 methods agree in sign, and span 2.2, or 22% of ωB97M-V's value. They share the structures and the model of the water, whose errors aren't in that spread.", "in_another_continuum": {"ωB97M-V in C-PCM": 9.3}}], "free_energy's_parts_kJ_per_mol": {"ωB97M-V energy in a vacuum": -52.4, "ωB97M-V SMD solvation": 6.7, "B3LYP-D4 nuclear motion, with spin and symmetry": -9.9, "total with no outer waters": -55.7, "ωB97M-V change to the model with outer waters": -0.8, "total with 12 outer waters": -56.5}, "species": [{"species": "[TaO(OH)₄(H₂O)]⁻", "spin": "singlet", "coordination_number": 6, "shape": "distorted octahedral", "opposite_each_other": ["H₂O and O", "OH and OH", "OH and OH"], "bonds_to_the_centre": [{"donor": "O", "B3LYP-D4_lengths_Å": [1.787], "ωB97M-V_bond_orders": [1.6]}, {"donor": "OH", "B3LYP-D4_lengths_Å": [1.994, 2.007, 2.034, 2.035], "ωB97M-V_bond_orders": [0.76, 0.73, 0.65, 0.65]}, {"donor": "H₂O", "B3LYP-D4_lengths_Å": [2.523], "ωB97M-V_bond_orders": [0.16]}], "ωB97M-V_charges_e": {"Ta": 1.88, "H₂O": 0.1, "OH, on average": -0.53, "O": -0.88}, "most_positive_proton": {"on": "O", "ωB97M-V_charge_e": 0.424, "B3LYP-D4_bond_length_Å": 0.97}, "ωB97M-V_levels_eV": {"highest filled": -10.027, "lowest empty": 0.773}, "ωB97M-V_dipole_D": 13.28, "ωB97M-V_SMD_solvation_energy_kJ_per_mol": -378.6, "CCSD_T1_diagnostic": 0.0188, "B3LYP-D4_zero_point_energy_kJ_per_mol": 201.5, "symmetry_number": 4, "searched": {"relaxations by the learned potential": 528, "constitutions ranked by DFT": 20, "forms that DFT began to relax": 14}, "other_forms": [{"form": "[Ta(OH)₆]⁻", "spin": "singlet", "shape": "octahedral", "donors": {"OH": 6}, "free_energy_above_it_with_no_outer_waters_kJ_per_mol": {"ωB97M-V": -2.2, "PBE0-D3(BJ)": 0.2, "r²SCAN-D4": -2.7, "LC-ωPBE-D3(BJ)": -3.8}}, {"form": "[TaO(OH)₄]⁻", "spin": "singlet", "shape": "trigonal bipyramidal", "donors": {"OH": 4, "O": 1}, "free_energy_above_it_with_no_outer_waters_kJ_per_mol": {"ωB97M-V": -0.4, "PBE0-D3(BJ)": -6.9, "r²SCAN-D4": -1.3, "LC-ωPBE-D3(BJ)": -3.8}}], "forms_compared_with_outer_waters": {"about": "Each is from its own search, and as DFT left it. Their free energies are by ωB97M-V and the learned potential's vibrations, and are unsure by about 10 kJ/mol. ", "forms": [{"form": "[TaO(OH)₄(H₂O)]⁻", "spin": "singlet", "shape": "octahedral", "donors": {"H₂O": 1, "OH": 4, "O": 1}, "free_energy_kJ_per_mol": 0}, {"form": "[Ta(OH)₆]⁻", "spin": "singlet", "shape": "octahedral", "donors": {"OH": 6}, "free_energy_kJ_per_mol": 18}]}, "its_clusters_with_outer_waters": [{"hydrogen_bonds_given_to_the_outer_waters": 6, "hydrogen_bonds_taken_from_them": 7, "ωB97M-V_charge_on_them_e": -0.27, "B3LYP-D4_bonds_to_the_centre_Å": {"O": [1.789], "OH": [1.971, 2.011, 2.039, 2.081], "H₂O": [2.426]}, "ωB97M-V_chemical_potential_less_that_with_no_outer_waters_kJ_per_mol": -10.8}, {"hydrogen_bonds_given_to_the_outer_waters": 4, "hydrogen_bonds_taken_from_them": 7, "ωB97M-V_charge_on_them_e": -0.29, "B3LYP-D4_bonds_to_the_centre_Å": {"O": [1.802], "OH": [1.969, 2.004, 2.025, 2.089], "H₂O": [2.365]}, "ωB97M-V_chemical_potential_less_that_with_no_outer_waters_kJ_per_mol": -11.0}]}, {"species": "C₇H₆O₃", "spin": "singlet", "the_ligands'_movable_protons_are_on": {"phenolic O": 1, "carboxyl O": 1}, "most_positive_proton": {"on": "O", "ωB97M-V_charge_e": 0.435, "B3LYP-D4_bond_length_Å": 0.976}, "ωB97M-V_most_negative_donor's_charge_e": -0.59, "ωB97M-V_levels_eV": {"highest filled": -8.823, "lowest empty": 0.393}, "ωB97M-V_dipole_D": 3.48, "ωB97M-V_SMD_solvation_energy_kJ_per_mol": -26.5, "CCSD_T1_diagnostic": 0.0147, "B3LYP-D4_zero_point_energy_kJ_per_mol": 313.2, "symmetry_number": 1, "searched": {"relaxations by the learned potential": 176, "constitutions ranked by DFT": 2, "forms that DFT began to relax": 3}, "its_clusters_with_outer_waters": [{"hydrogen_bonds_given_to_the_outer_waters": 1, "hydrogen_bonds_taken_from_them": 3, "ωB97M-V_charge_on_them_e": -0.01, "ωB97M-V_chemical_potential_less_that_with_no_outer_waters_kJ_per_mol": 15.4}, {"hydrogen_bonds_given_to_the_outer_waters": 1, "hydrogen_bonds_taken_from_them": 3, "ωB97M-V_charge_on_them_e": 0.0, "ωB97M-V_chemical_potential_less_that_with_no_outer_waters_kJ_per_mol": 11.0}, {"hydrogen_bonds_given_to_the_outer_waters": 1, "hydrogen_bonds_taken_from_them": 4, "ωB97M-V_charge_on_them_e": -0.02, "ωB97M-V_chemical_potential_less_that_with_no_outer_waters_kJ_per_mol": 16.0}]}, {"species": "[TaO(C₇H₄O₃)(OH)₂(H₂O)]⁻", "spin": "singlet", "coordination_number": 6, "shape": "distorted octahedral", "opposite_each_other": ["H₂O and O", "OH and carboxyl O of C₇H₄O₃", "OH and phenolic O of C₇H₄O₃"], "bonds_to_the_centre": [{"donor": "phenolic O of C₇H₄O₃", "B3LYP-D4_lengths_Å": [2.034], "ωB97M-V_bond_orders": [0.59]}, {"donor": "carboxyl O of C₇H₄O₃", "B3LYP-D4_lengths_Å": [2.083], "ωB97M-V_bond_orders": [0.5]}, {"donor": "O", "B3LYP-D4_lengths_Å": [1.776], "ωB97M-V_bond_orders": [1.68]}, {"donor": "OH", "B3LYP-D4_lengths_Å": [1.973, 1.98], "ωB97M-V_bond_orders": [0.8, 0.79]}, {"donor": "H₂O", "B3LYP-D4_lengths_Å": [2.467], "ωB97M-V_bond_orders": [0.18]}], "ωB97M-V_charges_e": {"Ta": 1.87, "C₇H₄O₃": -1.23, "OH, on average": -0.47, "O": -0.82, "H₂O": 0.12}, "most_positive_proton": {"on": "O", "ωB97M-V_charge_e": 0.429, "B3LYP-D4_bond_length_Å": 0.971}, "ωB97M-V_levels_eV": {"highest filled": -8.398, "lowest empty": 0.735}, "ωB97M-V_dipole_D": 15.75, "ωB97M-V_SMD_solvation_energy_kJ_per_mol": -336.8, "CCSD_T1_diagnostic": 0.0181, "B3LYP-D4_zero_point_energy_kJ_per_mol": 393.8, "symmetry_number": 0.5, "searched": {"relaxations by the learned potential": 440, "constitutions ranked by DFT": 57, "forms that DFT began to relax": 18}, "other_forms": [{"form": "[Ta(C₇H₄O₃)(OH)₄]⁻", "spin": "singlet", "shape": "octahedral", "donors": {"phenolic O of C₇H₄O₃": 1, "carboxyl O of C₇H₄O₃": 1, "OH": 4}, "free_energy_above_it_with_no_outer_waters_kJ_per_mol": {"ωB97M-V": -2.0, "PBE0-D3(BJ)": -0.2, "r²SCAN-D4": -2.6, "LC-ωPBE-D3(BJ)": -3.2}}, {"form": "[TaO(C₇H₄O₃)(OH)₂]⁻", "spin": "singlet", "shape": "square pyramidal", "donors": {"phenolic O of C₇H₄O₃": 1, "carboxyl O of C₇H₄O₃": 1, "O": 1, "OH": 2}, "free_energy_above_it_with_no_outer_waters_kJ_per_mol": {"ωB97M-V": 8.4, "PBE0-D3(BJ)": 2.2, "r²SCAN-D4": 8.4, "LC-ωPBE-D3(BJ)": 4.9}}], "B3LYP-D4_harmonic_wavenumbers_cm⁻¹": "27 36 77 104 113 139 163 169 179 208 211 217 232 244 257 281 302 303 311 402 427 436 448 533 542 554 574 594 622 645 678 720 743 783 823 849 876 899 901 996 1024 1054 1114 1147 1167 1255 1276 1361 1369 1486 1495 1594 1604 1614 1655 3180 3194 3199 3210 3754 3815 3822 3831", "B3LYP-D4_atoms_Å": "Ta 0.000 0.000 0.000; O -1.635 -0.470 1.114; C -1.877 -1.222 2.184; C -3.216 -1.554 2.482; C -3.529 -2.337 3.587; C -2.514 -2.811 4.435; C -1.193 -2.484 4.155; C -0.846 -1.695 3.041; C 0.589 -1.368 2.815; O 1.459 -1.691 3.638; O 0.913 -0.726 1.726; H -3.999 -1.181 1.817; H -4.574 -2.583 3.793; H -2.759 -3.429 5.301; H -0.391 -2.841 4.805; O -1.128 0.023 -1.618; O 0.112 1.750 0.280; O 1.746 -0.263 -0.895; O -0.044 -2.440 -0.364; H -0.532 -2.762 -1.139; H -0.366 -2.975 0.380; H -1.532 -0.789 -1.957; H 2.062 -1.166 -1.045", "forms_compared_with_outer_waters": {"about": "Each is from its own search, and as DFT left it. Their free energies are by ωB97M-V and the learned potential's vibrations, and are unsure by about 10 kJ/mol. ", "forms": [{"form": "[TaO(C₇H₄O₃)(OH)₂(H₂O)]⁻", "spin": "singlet", "shape": "octahedral", "donors": {"phenolic O of C₇H₄O₃": 1, "carboxyl O of C₇H₄O₃": 1, "OH": 2, "O": 1, "H₂O": 1}, "free_energy_kJ_per_mol": 0}, {"form": "[Ta(C₇H₄O₃)(OH)₄]⁻", "spin": "singlet", "shape": "octahedral", "donors": {"phenolic O of C₇H₄O₃": 1, "carboxyl O of C₇H₄O₃": 1, "OH": 4}, "free_energy_kJ_per_mol": 5}]}, "its_clusters_with_outer_waters": [{"hydrogen_bonds_given_to_the_outer_waters": 4, "hydrogen_bonds_taken_from_them": 5, "ωB97M-V_charge_on_them_e": -0.09, "B3LYP-D4_bonds_to_the_centre_Å": {"phenolic O of C₇H₄O₃": [2.016], "carboxyl O of C₇H₄O₃": [2.093], "O": [1.792], "OH": [1.951, 2.008], "H₂O": [2.364]}, "ωB97M-V_chemical_potential_less_that_with_no_outer_waters_kJ_per_mol": -15.6}], "the_first_cluster's_B3LYP-D4_atoms_Å": "Ta 0.000 0.000 0.000; O -1.268 -0.231 1.550; C -1.292 -1.002 2.635; C -2.532 -1.239 3.264; C -2.612 -2.031 4.404; C -1.456 -2.608 4.955; C -0.228 -2.373 4.349; C -0.118 -1.578 3.191; C 1.226 -1.342 2.603; O 2.259 -1.708 3.198; O 1.306 -0.740 1.459; H -3.425 -0.785 2.829; H -3.585 -2.204 4.871; H -1.520 -3.232 5.848; H 0.682 -2.809 4.765; O -1.419 0.125 -1.333; O 0.341 1.749 0.184; O 1.516 -0.476 -1.228; O -0.484 -2.306 -0.188; H -0.599 -2.607 -1.121; H 0.196 -2.920 0.184; H -2.002 -0.613 -1.639; H 2.146 -1.188 -0.964; O 3.367 1.473 -1.567; H 3.956 1.149 -2.263; H 2.660 0.779 -1.484; O 1.479 -4.065 0.464; H 1.675 -4.389 1.356; H 2.255 -3.511 0.188; O 2.426 5.306 1.856; H 2.727 5.603 2.727; H 2.327 4.324 1.947; O 2.141 2.593 2.068; H 2.977 2.191 1.741; H 1.465 2.304 1.406; O 3.365 -2.379 -0.453; H 4.024 -2.697 -1.088; H 3.875 -1.972 0.304; O -0.662 -3.259 -2.788; H -0.015 -2.654 -3.222; H -0.171 -4.080 -2.542; O 4.414 1.413 0.935; H 5.231 1.934 0.973; H 4.113 1.453 -0.012; O 0.643 -5.459 -1.773; H 0.998 -5.058 -0.945; H 1.424 -5.771 -2.256; O 4.516 -1.256 1.686; H 3.728 -1.377 2.273; H 4.520 -0.298 1.457; O -2.995 -1.874 -2.367; H -2.262 -2.505 -2.551; H -3.542 -2.312 -1.698; O 0.983 -1.269 -3.747; H 1.233 -0.953 -2.836; H 1.820 -1.435 -4.206; O -0.682 1.042 -3.876; H -0.064 0.305 -4.054; H -0.985 0.843 -2.963"}], "run_times": ["a search by a learned potential (OrbMol-v2, with a cheap continuum), with single points by B3LYP-D4 in C-PCM water in PySCF, 3 runs (3 to 16 atoms): 18 to 310 s each on 8 vCPUs (AMD EPYC).", "relaxation of the likeliest forms by B3LYP-D4 in C-PCM water, in PySCF, 4 runs (13 to 16 atoms): 68 to 264 s each on 8 vCPUs (AMD EPYC, Intel Xeon).", "a search by a learned potential (OrbMol-v2, with a cheap continuum), with single points and forces by B3LYP-D4 in C-PCM water in PySCF (16 atoms): 181 s on 8 vCPUs (Intel Xeon).", "a search by a learned potential (OrbMol-v2, with a cheap continuum and a closed-shell stand-in for the centre), with single points by B3LYP-D4 in C-PCM water in PySCF (13 atoms): 87 s on 8 vCPUs (AMD EPYC).", "a search by a learned potential (OrbMol-v2, with a cheap continuum and a closed-shell stand-in for the centre), with single points and forces by B3LYP-D4 in C-PCM water in PySCF (16 atoms): 122 s on 8 vCPUs (AMD EPYC).", "relaxation of the likeliest forms by B3LYP-D4 in C-PCM water, in PySCF, 2 runs (3 to 7 atoms): 17 to 40 s each on 4 vCPUs (AMD EPYC).", "vibrations by B3LYP-D4 in C-PCM water, in PySCF, 2 runs (3 to 10 atoms): 5 to 181 s each on 4 vCPUs (AMD EPYC, Intel Xeon).", "def2-TZVPD single points in PySCF, in four functionals in SMD water, and in ωB97M-V also in C-PCM and a vacuum, 10 runs (3 to 20 atoms): 11 to 1,091 s each on 4 vCPUs (AMD EPYC, Intel Xeon).", "vibrations by B3LYP-D4 in C-PCM water, in PySCF, 6 runs (13 to 23 atoms): 162 to 1,128 s each on 16 vCPUs (AMD EPYC, Intel Xeon).", "a search for forms with more bound waters by a learned potential (OrbMol-v2, with a cheap continuum), with single points by B3LYP-D4 in C-PCM water in PySCF, 2 runs (16 to 26 atoms): 44 to 83 s each on 8 vCPUs (AMD EPYC, Intel Xeon).", "a search of outer waters by a learned potential (OrbMol-v2, with a cheap continuum), 9 runs (49 to 59 atoms): 559 to 1,348 s each on 32 vCPUs (AMD EPYC, Intel Xeon).", "relaxation with outer waters by B3LYP-D4 in C-PCM water, in PySCF, 11 runs (49 to 52 atoms): 455 to 1,377 s each on 16 vCPUs (AMD EPYC, Intel Xeon).", "a search of outer waters by a learned potential (OrbMol-v2, with a cheap continuum), with a closed-shell stand-in for the centre, 6 runs (49 to 59 atoms): 1,101 to 2,011 s each on 32 vCPUs (AMD EPYC, Intel Xeon).", "def2-TZVPD single points in PySCF, in three functionals in SMD water, 7 runs (49 to 52 atoms): 984 to 1,363 s each on 16 vCPUs (AMD EPYC, Intel Xeon).", "vibrations with outer waters by B3LYP-D4 in C-PCM water, in PySCF, 13 runs (49 to 59 atoms): 1,273 to 2,749 s each on 32 vCPUs (AMD EPYC, Intel Xeon).", "a search by a learned potential (OrbMol-v2, with a cheap continuum), with single points and forces by B3LYP-D4 in C-PCM water in PySCF (29 atoms): 1,058 s on 16 vCPUs (AMD EPYC).", "relaxation of the likeliest forms by B3LYP-D4 in C-PCM water, in PySCF, 2 runs (26 atoms): 781 to 793 s each on 16 vCPUs (AMD EPYC).", "a search by a learned potential (OrbMol-v2, with a cheap continuum and a closed-shell stand-in for the centre), with single points and forces by B3LYP-D4 in C-PCM water in PySCF (29 atoms): 1,036 s on 16 vCPUs (AMD EPYC).", "def2-TZVPD single points in PySCF, in four functionals in SMD water, and in ωB97M-V also in C-PCM and a vacuum, 4 runs (23 to 26 atoms): 776 to 1,065 s each on 8 vCPUs (AMD EPYC, Intel Xeon).", "relaxation with outer waters by B3LYP-D4 in C-PCM water, in PySCF, 4 runs (59 atoms): 627 to 1,872 s each on 32 vCPUs (AMD EPYC).", "def2-TZVPD single points in PySCF, in three functionals in SMD water, 2 runs (59 atoms): 1,270 to 1,542 s each on 32 vCPUs (AMD EPYC, Intel Xeon)."]}